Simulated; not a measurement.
{"formula": "Mg5ZnN4", "space_group": "Pmmn", "property": "effective masses", "method": {"name": "r²SCAN without spin–orbit coupling or phonons, as the bare bands' conductivity masses, averaged over each edge's carriers at 300 K", "program": "The DFT code and BoltzTraP2 26.3.1", "known_error": "In our tests against HSE06 with spin–orbit coupling, r²SCAN's mean masses were 8% off for the electrons of 12 semiconductors and 13% off for the holes of nine, which were mostly too light."}, "notes": ["A carrier's mass is the harmonic mean over directions.", "The distance to the next band is the least at one k-point, among the states within 0.1 eV of the edge.", "Coordinates of k are in the reciprocal axes of the conventional cell.", "The remaining notes are on the crystal's structure and ground state.", "The gap in r²SCAN is typically 20 to 30% too narrow, by our tests."], "values": {"electron_mass_mₑ": 0.19, "electron_masses_by_direction_mₑ": {"along b": 0.17, "along c": 0.2, "along a": 0.21}, "electron_density_of_states_mass_mₑ": 0.19, "effective_density_of_conduction_states_at_300_K_per_cm3": 2.1e+18, "conduction_bottom_at": "Γ", "distance_to_the_next_conduction_band_eV": 1.25, "hole_mass_mₑ": 1.2, "hole_masses_by_direction_mₑ": {"along a": 0.44, "along b": 5.8, "along c": 16}, "hole_density_of_states_mass_mₑ": 3.1, "effective_density_of_valence_states_at_300_K_per_cm3": 1.4e+20, "valence_top_at": "zone-boundary point k = (0, 0, 0.5)", "distance_to_the_next_valence_band_eV": 0.0}, "structure": {"origin_choice": 2, "cell": {"a": 6.704, "b": 7.053, "c": 5.134}, "sites": [["Mg", "2a", 0.25, 0.25, 0.2218], ["Mg", "8g", 0.0025, 0.0497, 0.7488], ["Zn", "2b", 0.25, 0.75, 0.7751], ["N", "4e", 0.25, 0.0013, 0.0022], ["N", "4f", 0.0007, 0.25, 0.4514]], "relaxed_in": "r²SCAN", "starting_structure": "a calculated one from the Alexandria database"}, "ground_state": {"method": "r²SCAN", "program": "dft", "energy_above_hull_meV_per_atom": 98, "magnetic_order": "none"}, "run_times": {"this_property": ["r²SCAN single point with band energies, 6 runs (20 atoms, 48 k-points): from 7 s (bands at 48 k-points) to 15 s (bands at 185 k-points) on 16 vCPUs (AMD EPYC), summing to 64 s.", "BoltzTraP2, band interpolation and Boltzmann transport (20 atoms, 5 bands, 520 irreducible k-points): 25 s on 4 vCPUs (AMD EPYC).", "Together these used 19 vCPU-minutes."]}}